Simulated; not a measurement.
{"formula": "Ca8Ag2Au", "space_group": "C2/m", "property": "optical response and colour of a metal", "method": {"name": "r²SCAN", "program": "dft", "known_error": "In our tests on 21 metals, its reflectance near 633 nm missed the measured one by 4 percentage points in the median, but by 19 to 28 in copper, TiN and AuAl₂, and in an earlier test by 38 in VN."}, "notes": ["The spectrum is that of independent particles, without local fields or spin–orbit coupling. The free electrons' damping isn't calculated, but taken as 0.1 eV. The transitions between bands are smeared by 0.1 eV, and their lifetimes, which would smooth peaks and dips, are left out.", "A reflectance is a flat surface's at normal incidence, and the colour is that of its mirror reflection in daylight. They and ε are means over polarisations. The film is free-standing and has that mean ε, and the sunlight is AM1.5G. The sphere is far smaller than the wavelength, and a value for a range is a mean over photon energy.", "The lowest plasmon is taken as the first energy at which ε₁ rises through zero with an ε₂ under 2, or under 5 if that zero is sharp. The strongest peak of energy loss can lie far higher."], "values": {"unscreened_plasma_energy_of_free_electrons_eV": 2.9, "least_unscreened_plasma_energy_over_polarisations_eV": 2.65, "polarisation_of_plasmon_and_onset": "in the direction in which the crystal conducts best", "lowest_plasmon_eV": 3.88, "interband_onset_eV": null, "width_of_clear_window_above_plasmon_eV": 0.0, "reflectance_percent": {"450 nm": 67, "550 nm": 73, "633 nm": 75, "650 nm": 75}, "permittivity_at_633_nm": {"ε1": -10, "ε2": 5.9}, "interband_ε2": {"0.5 eV": 87, "0.75 eV": 50, "1 eV": 27, "1.25 eV": 16, "1.5 eV": 11, "2 eV": 5.4, "3 eV": 1.8, "5 eV": 2.7}, "plasmonic_quality_−ε1/ε2_at_633_nm": 1.7, "colour_CIELAB": {"L*": 88, "a*": -1, "b*": 5, "C*": 5}, "sunlight_absorbed_by_an_opaque_piece_percent": 26, "daylight_through_a_10_nm_film_percent": 56, "width_of_hyperbolic_range_eV": 0.0, "absorption_of_a_small_sphere_in_water_um2_per_um3": {"400 to 700 nm": 70, "700 to 1350 nm": 5.2}, "mean_interband_ε2_from_800_to_2500_nm": 33}, "structure": {"cell": {"a": 19.044, "b": 4.153, "c": 9.627, "beta": 97.54}, "sites": [["Ca", "4i", 0.0979, 0, 0.5556], ["Ca", "4i", 0.1576, 0, 0.9857], ["Ca", "4i", 0.2884, 0, 0.6688], ["Ca", "4i", 0.5065, 0, 0.2113], ["Ag", "4i", 0.318, 0, 0.2465], ["Au", "2a", 0, 0, 0]], "relaxed_in": "r²SCAN", "starting_structure": "a calculated one from the Alexandria database"}, "ground_state": {"method": "r²SCAN", "program": "dft", "energy_above_hull_meV_per_atom": 55, "magnetic_order": "none"}, "notes_on_the_results": {"notes": ["The free electrons' plasma energy is 2.90 eV (3.2 nearly perpendicular to the ab plane, 2.8 along b and 2.6 at 8° from a). The plasmon is given for light polarised in the direction in which the crystal conducts best. With the transitions between bands, the lowest plasmon lies at 3.88 eV, where that polarisation's ε₁ rises through zero and ε₂, with the free electrons' part, is 1.4.", "Up to 8 eV, the mean ε₂ of the transitions between bands has a local peak of 4.0 at 5.8 eV. For light polarised in the direction in which the crystal conducts best, the ε₂ of the transitions between bands is already over 1 at 0.3 eV, the lowest energy that is looked at, so no onset is given. It is over 1 at the plasmon, so no clear window, in which it would stay under 1, opens there.", "At 633 nm, depending on the polarisation, the reflectance runs from 74 to 77%, a contrast of 3 points.", "Between 0.5 and 5 eV, a small sphere of it in water absorbs with its most prominent peak at 2.97 eV, where its cross-section for each volume is 158 μm² per μm³ and ε is −3.2 + 1.8i for the polarisation that absorbs most. The sphere's plasmon needs ε₁ near −3.5 and a small ε₂.", "From 3.88 eV to 4.14 eV, ε₁ is negative for one polarisation and positive for another, and that is the widest of several such stretches. But to count as hyperbolic it has to be larger in size than ε₂ in both, and no such range is 0.05 eV wide. Within that stretch it comes nearest at 4.00 eV, where ε is −0.27 + 1.4i at 3° from a and 0.29 + 1.5i nearly perpendicular to the ab plane."]}, "run_times": {"this_property": ["r²SCAN single point with independent-particle optics (11 atoms, 192 k-points, 96-point k-mesh for the optics, 211 bands, k·p interpolation between the k-points): 79 s on 16 vCPUs (AMD EPYC)."]}}